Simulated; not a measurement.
{"formula": "Nd(SO4)(OH)", "space_group": "P2_1/c", "property": "point defect", "of": {"defect": "F on O's site", "site": ["O", "4e", 0.2363, 0.5852, 0.0413]}, "method": {"name": "DD-RSH-CAM supercell at one k-point, with the atoms held where r²SCAN left them after a search in PBEsol, and corrected for its size", "program": "VASP 6.6.1, with our DFT code for the band gap and the permittivities, and pydefect 0.10.1 for the correction", "known_error": "Seventeen donors' levels were 0.19 eV from measured ones on average, but the six deeper than 0.1 eV were 0.4 off and the worst 1.7."}, "notes": ["Only the nearest neighbours are listed, so longer bonds may be left out.", "In our tests on nine oxides of Zn, Cd or main-group metals, DD-RSH-CAM's gap was always wider than the measured one, by 0.7 eV on average. So this gap may be too wide, and levels may lie nearer one edge or both than is given.", "The remaining notes are on the crystal's structure and ground state.", "Nd is calculated as trivalent, with its 4f electrons held in the core, so their moment and levels are left out. Its PAW file is pslibrary's, regenerated with an added f projector that was set by agreement with VASP.", "The gap in r²SCAN is usually too narrow, but the 4f levels that are left out, above all Pr's and Tb's, can really lie inside a wide gap, and make the real one narrower still."], "caution": "Some of these results are doubtful; see the notes after them.", "structure": {"cell": {"a": 4.491, "b": 12.491, "c": 7.043, "beta": 111.34}, "sites": [["Nd", "4e", 0.1642, 0.0644, 0.3019], ["H", "4e", 0.2101, 0.6543, 0.9742], ["S", "4e", 0.4052, 0.1455, 0.8869], ["O", "4e", 0.198, 0.0687, 0.9488], ["O", "4e", 0.2278, 0.2455, 0.8185], ["O", "4e", 0.2363, 0.5852, 0.0413], ["O", "4e", 0.3014, 0.6654, 0.4386], ["O", "4e", 0.4717, 0.0963, 0.7157]], "relaxed_in": "r²SCAN", "starting_structure": "a measured one from the Crystallography Open Database"}, "values": {"host_band_gap_eV": 9.6, "stable_charges": [1, -1], "transition_levels": [{"charges": "+1/-1", "above_valence_band_eV": 6.38, "below_conduction_band_eV": 3.22}]}, "ground_state": {"method": "r²SCAN", "program": "our DFT code", "energy_above_hull_meV_per_atom": 0, "magnetic_order_without_4f_moments": "none"}, "notes_on_the_results": {"notes": ["Charges from +1 to −1 were calculated, in a supercell of 128 atoms whose images lie 9.6 Å apart. There, at one mean-value k-point, away from Γ, VASP relaxed twelve defect structures with PBEsol, and then, with r²SCAN, the best at each charge that the defect held. A relaxation stops, often at its first step in the second functional, once it is predicted to gain under 4 meV more in the first or 8 meV in the second, and that gain is counted. One that runs out of steps may have up to 50 meV left. The size correction (after Kumagai and Oba) uses a static permittivity of 7.7 to 10.5 by axis. Of three sites it is on the one that is lowest at a charge of +1, by 1.00 and 1.21 eV in PBEsol. Its other charges were started only there, and on another site its levels may differ. Of the five sites that O has, only three were calculated.", "VASP then ran DD-RSH-CAM on three of the defect's structures and on the perfect cell, with the atoms held. Those are the states that were stable in r²SCAN or might become so, and the hybrid hasn't tested any other charge. The valence-band top is the perfect cell's highest level, moved by r²SCAN's step from its k-point to the true top, and the gap of 9.6 eV is DD-RSH-CAM's by our DFT code. The 4f electrons of Nd are held in the core, so any band edge, level or trapping that they would bring is left out. DD-RSH-CAM's share of exact exchange falls from 100% at short range to 33% at long range, which is the inverse of the crystal's electronic permittivity, and is half way between at 0.3 Å.", "As the Fermi level rises through the gap, the defect's charge goes from +1 to −1. (+1/−1) lies 6.38 eV above the valence-band top and 3.22 eV below the conduction-band bottom. It takes more than one electron at once (negative U), and there the charge 0 lies 0.87 eV higher.", "Counting from the valence-band top, the study from r²SCAN's energies, in HSE06's gap of 7.4 eV, has (+1/−1) at 4.97 eV. That puts (+1/−1) 2.42 eV below HSE06's conduction-band bottom.", "At a charge of +1, it has 1 H at 2.27 Å, 3 Nd at 2.46 to 2.57 Å and 2 O at 2.56 to 2.60 Å, where O had 1 H at 0.97 Å, 3 Nd at 2.44 to 2.52 Å and 2 O at 2.60 Å, and one H atom has moved 1.3 Å away from the defect's site. At a charge of −1, it has 1 H at 2.15 Å, 3 Nd at 2.22 to 2.51 Å, 1 O at 2.45 Å and 1 S at 2.93 Å, where O had 1 H at 0.97 Å, 2 Nd at 2.45 Å and 1 O at 2.61 Å, and lies 1.1 Å off the site, and one H atom has moved 1.3 Å off its site.", "At a charge of +1, DD-RSH-CAM leaves a force of 1.7 eV/Å, net of any in the perfect cell, on an atom, so that state might gain up to some tenths of an eV by relaxing."]}, "run_times": {"this_property": ["Our DFT code, r²SCAN DFPT permittivity and Born charges with their ground state (32 atoms, 24 k-points): 2.2 min on 16 vCPUs (Intel Xeon).", "Our DFT code, RPA@r²SCAN dielectric matrix at one q-point with its ground state (32 atoms, 3 k-points, 1,535 empty bands, 150 eV screening cutoff): 63 s on 16 vCPUs (Intel Xeon).", "Our DFT code, DD-RSH-CAM single point (32 atoms, 12 k-points): 96 s on 16 vCPUs (Intel Xeon).", "Our DFT code, DD-RSH-CAM's screened stand-in single point with band energies (32 atoms, 12 k-points, bands at 4 k-points): 3.5 min on 16 vCPUs (Intel Xeon).", "Our DFT code, r²SCAN single point (32 atoms, 24 k-points): 28 s on 4 vCPUs (Intel Xeon).", "Our DFT code, HSE06 single point with band energies (32 atoms, 12 k-points, bands at 4 k-points): 2.2 min on 16 vCPUs (Intel Xeon).", "Our DFT code, r²SCAN single point with band energies (32 atoms, 56 k-points, bands at 4 k-points): 10 s on 16 vCPUs (Intel Xeon).", "Our DFT code, r²SCAN DFPT Γ-point phonons, permittivity and Born charges with their ground state (32 atoms, 24 k-points): 18 min on 16 vCPUs (Intel Xeon).", "pydefect, finite-size charge corrections, 13 runs: 2 to 5 s each on 4 vCPUs (AMD EPYC), summing to 37 s.", "Its runs, timed or not, include those on the perfect crystal, and the semilocal search for the defect's structures."]}}